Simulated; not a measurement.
{"formula": "TiCrGaC", "space_group": "P6_3mc", "property": "Bader charges", "method": {"name": "r²SCAN, with Bader's analysis of the density", "program": "our DFT code", "known_error": "In our tests on over 100 crystals, our DFT code's and VASP's mean charges of an element differed by 0.01 e in the median, and by about 0.3 e at most, in perchlorates, where our DFT code's match a calculation with all the electrons."}, "notes": ["A Bader charge is not an oxidation state: in a salt it's usually smaller, and in an alloy it also counts how the atoms share the space.", "Our own script averages the atoms' charges, and gives any maximum of the density on a bond between two like atoms of a non-metal or metalloid to those atoms.", "Electrons between the atoms, as in an electride, count as an atom's unless the density has a maximum there.", "The remaining notes are on the crystal's structure and ground state.", "r²SCAN puts the magnetic metals Cr, Fe and Co too low in energy beside many of their compounds, so one that has been made can seem unstable, most of all where that element is among its competing phases.", "r²SCAN can give a metal moments that are too large, or that the real one lacks, and can choose the wrong order."], "caution": "The crystal's structure or ground state is in some doubt; see the notes after the results.", "structure": {"cell": {"a": 2.987, "c": 12.886}, "sites": [["Ti", "2b", "1/3", "2/3", 0], ["Cr", "2b", "1/3", "2/3", 0.3287], ["Ga", "2b", "1/3", "2/3", 0.6701], ["C", "2a", 0, 0, 0.4081]], "relaxed_in": "r²SCAN", "starting_structure": "a calculated one from the Open Quantum Materials Database"}, "values": {"mean_charges_e": {"Ti": 1.49, "Cr": 1.0, "Ga": -0.69, "C": -1.79}, "mean_basin_volumes_Å3": {"Ti": 9.4, "Cr": 10.0, "Ga": 19.2, "C": 11.2}}, "ground_state": {"method": "r²SCAN", "program": "our DFT code", "energy_above_hull_meV_per_atom": 80, "magnetic_order": "antiferromagnetic"}, "notes_on_the_results": {"notes": ["The remaining notes are on the crystal's structure and ground state.", "A non-collinear magnetic order, of which none was calculated, is likely to be lower.", "In its magnetic order, a distortion strains the crystal by up to 0.2% and shifts atoms by up to 0.01 Å, which is averaged out in the structure that is given."]}, "run_times": {"this_property": ["Our DFT code, r²SCAN single point with Bader charges (32 atoms, 256 k-points, spin-polarised): 5.1 min on 16 vCPUs (AMD EPYC)."]}}